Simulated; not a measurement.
{"formula": "BaPd(IO3)4", "space_group": "P1", "property": "relaxed structure and ground state", "method": {"name": "vdW-DF-cx", "program": "VASP 6.6.1", "in_general": "The crystal is relaxed with density functional theory in VASP, a plane-wave PAW code, using vdW-DF-cx, a nonlocal van der Waals functional, with spin. DFT starts from a learned potential's guess (PET-MAD or PET-OMat) where that lies near the starting structure, and from the starting structure too where the guess goes far. A few collinear magnetic orders are tried wherever a moment survives, and the relaxation keeps the starting symmetry unless such an order lowers it. All this is at 0 K, for perfectly ordered crystals, without zero-point energy, spin–orbit coupling or a Hubbard U. VASP gives the energies, forces and stresses, and our own optimiser moves the atoms and the cell, with the stress corrected for the finite cutoff."}, "structure": {"cell": {"a": 5.697, "b": 7.262, "c": 7.933, "alpha": 105.66, "beta": 93.06, "gamma": 113.1}, "sites": [["Ba", "1a", 0.012, 0.0001, -0.0085], ["Pd", "1a", 0.2055, 0.9949, 0.4776], ["I", "1a", 0.3022, 0.6807, 0.6814], ["I", "1a", 0.3152, 0.6479, 0.1694], ["I", "1a", 0.6221, 0.3443, 0.8451], ["I", "1a", 0.6829, 0.3102, 0.3394], ["O", "1a", 0.0306, 0.3917, 0.101], ["O", "1a", 0.0623, 0.7671, 0.5914], ["O", "1a", 0.1005, 0.79, 0.2327], ["O", "1a", 0.1572, 0.6743, 0.8847], ["O", "1a", 0.2799, 0.2023, 0.7185], ["O", "1a", 0.3308, 0.2232, 0.3625], ["O", "1a", 0.4425, 0.6606, 0.3913], ["O", "1a", 0.4951, 0.3321, 0.0545], ["O", "1a", 0.5735, 0.9424, 0.7755], ["O", "1a", 0.6314, 0.6036, 0.8624], ["O", "1a", 0.6682, 0.0537, 0.2128], ["O", "1a", 0.8154, 0.3231, 0.5618]], "relaxed_in": "vdW-DF-cx", "starting_structure": "a measured one from the Crystallography Open Database", "before_relaxation": {"space_group": "P1", "cell": {"a": 5.753, "b": 7.33, "c": 8.119, "alpha": 105.49, "beta": 94.39, "gamma": 112.42}, "sites": [["Ba", "1a", 0, 0, 0], ["Pd", "1a", 0.2128, 0.9973, 0.4757], ["I", "1a", 0.2985, 0.6913, 0.6889], ["I", "1a", 0.3077, 0.6441, 0.1756], ["I", "1a", 0.6072, 0.3428, 0.8489], ["I", "1a", 0.6821, 0.307, 0.3455], ["O", "1a", 0.0314, 0.3975, 0.0949], ["O", "1a", 0.0744, 0.7745, 0.5884], ["O", "1a", 0.1074, 0.7906, 0.2329], ["O", "1a", 0.1694, 0.6942, 0.8845], ["O", "1a", 0.2884, 0.212, 0.7066], ["O", "1a", 0.3424, 0.2166, 0.3568], ["O", "1a", 0.4244, 0.6466, 0.3865], ["O", "1a", 0.4844, 0.3097, 0.0453], ["O", "1a", 0.5784, 0.938, 0.7711], ["O", "1a", 0.6264, 0.6029, 0.8772], ["O", "1a", 0.6944, 0.0628, 0.227], ["O", "1a", 0.8134, 0.3406, 0.5641]]}}, "values": {"volume_Å3_per_atom": 15.89, "density_g_per_cm3": 5.48, "formation_energy_eV_per_atom": -0.766, "band_gap_eV": 1.9, "least_direct_gap_eV": 1.99, "magnetic_order": "none"}, "measured": ["Measured at an unlisted temperature: a = 5.753 Å, b = 7.330 Å, c = 8.119 Å, α = 105.49°, β = 94.39° and γ = 112.42° (Sun et al., Inorganic Chemistry, 2010; COD 4316840). The relaxed volume is 4.3% smaller. In the measured cell, the relaxed fractional coordinates put every atom within 0.16 Å of its measured place. One I atom's 3 nearest O in the measured crystal lie at a mean of 1.81 Å, and in the relaxed one the same atoms lie at a mean of 1.85 Å. Either the calculation or the measurement may be at fault, since published coordinates are often much less sure than the cell."], "notes_on_the_results": {"notes": ["Relaxed BaPd(IO₃)₄: space group P1, 18 atoms in the primitive cell, 15.89 Å³ per atom, 5.48 g/cm³", "Neighbours: Ba has 10 O at 2.70 to 3.26 Å [2 more O at 3.82 to 3.87 Å]. Pd has 4 O (2 at 1.99 and 2 at 2.01 Å) [PdO₄ square, angles 87 to 93°]. I1 and I2 have 4 O (3 at 1.83 to 1.89 and 1 at 2.46 to 2.47 Å) [IO₃ trigonal pyramid]. I3 and I4 have 3 O at 1.83 to 1.89 Å [IO₃ trigonal pyramid]. O1, O8, O9, O10 and O11 have 1 I at 1.83 to 1.86 Å and 1 Ba at 2.70 to 2.77 Å. O2, O5 and O6 have 1 I at 1.88 to 1.89 Å, 1 Pd at 1.99 to 2.01 Å (I–O–Pd 113 to 119°) and 1 Ba at 3.02 to 3.26 Å. O3 has 1 I at 1.89 Å, 1 Pd at 1.99 Å (I–O–Pd 115°) and 1 Ba at 2.88 Å. O4 has 2 I at 1.85 and 2.47 Å (131° apart) and 1 Ba at 2.74 Å. O7 has 2 I at 1.83 and 2.46 Å (138° apart). O12 has 1 I at 1.84 Å. The shortest Ba–Pd distance is 3.97 Å.", "Formation energy: −0.766 eV per atom, from bcc Ba (space group Im-3m), fcc Pd (space group Fm-3m), solid I₂ (space group Cmce) and O₂ molecules.", "Magnetism: no moments survive from a start with parallel spins.", "Band gap (vdW-DF-cx): 1.90 eV, indirect, from the zone-boundary point k = (0, 0, 0.5) to a point near k = (0.03, 0.44, −0.26). The least direct gap is 1.99 eV, at a point near k = (0.04, 0.45, −0.32). Here k is in the reciprocal axes of the conventional cell."]}, "run_times": {"this_calculation": ["VASP, vdW-DF-cx single point, 2 runs (18 atoms): 84 s (24 k-points, spin-polarised, light settings) and 3.1 min (80 k-points) on 32 vCPUs.", "The learned potential PET-OMat, finite-difference Hessian to precondition DFT's relaxation (18 atoms): 16 s on 4 vCPUs (AMD EPYC).", "VASP, vdW-DF-cx relaxation (18 atoms, 24 k-points, 5 steps): 4.3 min on 32 vCPUs (AMD EPYC).", "VASP, vdW-DF-cx single point with band energies (18 atoms, 48 k-points, bands at 196 k-points): 4.1 min on 32 vCPUs (AMD EPYC).", "Together these used 6.9 vCPU-hours."]}}